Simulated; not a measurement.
{"formula": "Ce2Sb", "space_group": "I4/mmm", "property": "vacancy", "of": {"defect": "Sb vacancy", "charge": 0}, "method": {"name": "r²SCAN+rVV10 supercell, relaxed in a fixed cell", "program": "dft", "known_error": "In 25 pure metals the vacancy's energy was 0.3 eV from the measured one on average and up to 1.1 eV off; no alloy or metallic compound was checked, and of magnetic compounds only two oxides, whose O vacancies were 0.3 and 0.9 eV too high."}, "notes": ["The values leave out spin–orbit coupling.", "The remaining notes are on the crystal's structure and ground state.", "r²SCAN leaves the 4f electron of trivalent Ce at the Fermi level, which can make an insulator a metal. A partly filled 4f shell has several states in r²SCAN, and a calculation can end in one that is up to 0.1 eV per atom above the lowest.", "r²SCAN+rVV10 can give a metal moments that are too large, or that the real one lacks, and can choose the wrong order."], "caution": "The crystal's structure or ground state is in some doubt; see the notes after the results.", "values": {"formation_energy_with_its_atom_put_in_its_element_eV": null, "element_as": null, "change_of_net_moment_muB": null}, "structure": {"cell": {"a": 4.482, "c": 18.111}, "sites": [["Ce", "4c", 0, 0.5, 0], ["Ce", "4e", 0, 0, 0.18], ["Sb", "4e", 0, 0, 0.3637]], "relaxed_in": "r²SCAN+rVV10", "starting_structure": "a measured one from the Crystallography Open Database"}, "ground_state": {"method": "r²SCAN+rVV10", "program": "dft", "energy_above_hull_meV_per_atom": 0, "magnetic_order": "ferrimagnetic"}, "notes_on_the_results": {"notes": ["Its energy isn't settled. The supercell's run with the atom put back didn't finish, so it isn't known how much the crystal itself gains by distorting. It changes the moments of atoms over 5.6 Å away by up to 2.1 μB, so the supercell has left the crystal's magnetic state. In a supercell of 54 atoms that repeats every 13.1 Å, the calculation gave 4.88 eV for the vacancy, against rhombohedral Sb (space group R-3m). The cell's net moment changed by +10.35 μB. A lone vacancy's energy in this crystal may be very different, so nothing here counts as a value. A learned potential (PET-OMat) gave DFT its first guess.", "The remaining notes are on the crystal's structure and ground state.", "A further run with spin–orbit coupling ended with markedly other moments than the ground state's, which may or may not be the coupling's doing."]}, "run_times": {"this_property": ["The learned potential PET-OMat, relaxations of a supercell with a vacancy (53 atoms, 1 defect position): 35 s on 16 vCPUs (AMD EPYC).", "r²SCAN+rVV10 relaxation in a fixed cell, with its SCF unconverged, 2 runs (2×2×2 k-mesh, spin-polarised): 21 min (53 atoms) and 25 min (54 atoms) on 16 vCPUs.", "r²SCAN+rVV10 relaxation in a fixed cell (53 atoms, 2×2×2 k-mesh, spin-polarised, 8 steps): 5.0 h on 32 vCPUs (Intel Xeon).", "r²SCAN+rVV10 single point (6 atoms, 1,125 k-points, spin-polarised): 74 s on 16 vCPUs (AMD EPYC).", "r²SCAN+rVV10 single point (6 atoms, 72 k-points, spin-polarised): 96 s on 4 vCPUs (Intel Xeon).", "r²SCAN+rVV10 single point, 2 runs (53 atoms, spin-polarised): 2.1 h (2×2×2 k-mesh) and 3.0 h (5×5×5 k-mesh) on 32 vCPUs (Intel Xeon).", "r²SCAN+rVV10 single point, with its SCF unconverged (53 atoms, 5×5×5 k-mesh, spin-polarised): 4.2 h on 32 vCPUs (Intel Xeon).", "r²SCAN+rVV10 single point, out of memory (53 atoms, 5×5×5 k-mesh, spin-polarised): 3 s on 32 vCPUs (AMD EPYC).", "r²SCAN+rVV10 relaxation in a fixed cell, unfinished (54 atoms, 2×2×2 k-mesh, spin-polarised): 5.0 h on 32 vCPUs (Intel Xeon).", "Together these used 630 vCPU-hours.", "Its runs, timed or not, include those on the perfect crystal, but not any shared ones behind its element's energy."]}}